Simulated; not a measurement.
{"formula": "LiZnPO4·H2O", "space_group": "Pna2_1", "property": "surface energy and band edges", "of": {"face": "(1 1 0)", "termination": "half a plane of Li2H4, with O at 0.14 Å beneath it as cut"}, "method": {"name": "r²SCAN on a slab, with HSE06 for the band edges that are marked so", "program": "dft", "known_error": "In our tests on ten faces, ionisation energies were on average 0.4 eV off in HSE06 and 0.8 in r²SCAN, and up to 1.1 and 1.7 too low (MgO), and seven faces' affinities 0.3 and 0.4 eV off on average, and up to 0.9 and 1.2; the surface energy is untested."}, "notes": ["The band edges are the crystal's own, and leave out the face's states in the gap.", "The cut leaves half of one plane on each side, and a face that ends in a whole plane can have very different values.", "The slab is bare and stoichiometric. A learned potential (PET-OMat) chose its cut and starting positions, from which r²SCAN relaxed it, with its middle held. A reconstruction may have been missed.", "The remaining notes are on the crystal's structure and ground state.", "The gap in r²SCAN is typically 20 to 30% too narrow, by our tests."], "caution": "Some of these results are doubtful; see the notes after them.", "values": {"surface_energy_J_per_m2": 0.45, "ionisation_energy_eV": 7.08, "electron_affinity_eV": 2.18, "ionisation_energy_hse06_eV": 7.99, "electron_affinity_hse06_eV": 1.77, "gap_at_face_eV": 4.55, "filled_surface_states_above_valence_top_eV": 0.35, "tensile_surface_stress_averaged_over_directions_N_per_m": 0.0, "outer_atoms_move_out_from_slab_middle_A": {"H": 0.13, "Li": -0.16}}, "structure": {"cell": {"a": 10.789, "b": 7.946, "c": 4.978}, "sites": [["Li", "4a", 0.1906, 0.1881, 0], ["Zn", "4a", 0.1237, 0.3786, 0.4998], ["H", "4a", -0.0168, 1.0039, 0.6118], ["H", "4a", 0.025, 0.8228, 0.5804], ["P", "4a", 0.1636, 0.5942, 0.9964], ["O", "4a", 0.0221, 0.0904, 0.9874], ["O", "4a", 0.0436, 0.6866, 0.9199], ["O", "4a", 0.1613, 0.4142, 0.8773], ["O", "4a", 0.1788, 0.5794, 0.3039], ["O", "4a", 0.2263, 0.1917, 0.3777]], "relaxed_in": "r²SCAN", "starting_structure": "a calculated one from the Materials Project", "slab": {"atoms": 120, "thickness_A": 19.2, "surface_cell": {"a": 4.98, "b": 13.4, "gamma": 90.0}}}, "ground_state": {"method": "r²SCAN", "program": "dft", "energy_above_hull_meV_per_atom": 11, "magnetic_order": "none"}, "notes_on_the_results": {"notes": ["Relaxing forms new H–O bonds of 0.98 Å in place of severed ones.", "It moves H atoms by up to 2.7 Å, so the values are of a face that has rearranged, and may no longer end as it was cut.", "The cut breaks 6.0 Li–O (1.92 to 1.98 Å), 3.0 H–O (0.97 Å) and 3.0 Zn–O (1.95 Å) bonds per nm², besides 3.0 H···O (2.04 Å) hydrogen bonds, for the two new faces together.", "Another cut of this face gives 0.48 J/m².", "The remaining notes are on the crystal's structure and ground state.", "Another structure of this formula, a measured one (COD 7028168) in space group Pca2_1, lies 5 meV per atom below the crystal."]}, "run_times": {"this_property": ["The learned potential PET-OMat, first guess at the structure, which DFT may not use (40 atoms): 12 s on 4 vCPUs (AMD EPYC).", "The learned potential PET-OMat, screening and relaxations of candidate slabs, 4 runs: from 2.1 min (at most 128 atoms, 1 face) to 21 min (at most 128 atoms, 10 faces) on 16 vCPUs, summing to 39 min.", "r²SCAN relaxation in a fixed cell, 8 runs (cell with vacuum): from 27 s (80 atoms, 12 k-points, 7 steps) to 77 s (120 atoms, 8 k-points, 10 steps) on 16 vCPUs, summing to 7.0 min.", "r²SCAN single point, 11 runs (cell with vacuum): from 9 s (80 atoms, 3 k-points) to 46 s (120 atoms, 10 k-points) on 16 vCPUs (AMD EPYC), summing to 4.8 min.", "r²SCAN single point, 4 runs (40 atoms): from 13 s (6 k-points, cell with vacuum) to 32 s (40 k-points) on 4 vCPUs, summing to 88 s.", "r²SCAN single point with band energies, 4 runs (cell with vacuum): from 49 s (80 atoms, 15 k-points, bands at 22 k-points) to 95 s (120 atoms, 10 k-points, bands at 18 k-points) on 16 vCPUs (AMD EPYC), summing to 5.2 min.", "r²SCAN single point with band energies, 2 runs (40 atoms, bands at 1 k-point): 21 s (18 k-points) and 26 s (30 k-points) on 4 vCPUs (Intel Xeon).", "HSE06 single point with band energies (40 atoms, 18 k-points, bands at 1 k-point): 26 s on 16 vCPUs (AMD EPYC).", "HSE06 single point, 4 runs (cell with vacuum): from 28 s (40 atoms, 6 k-points) to 2.4 min (80 atoms, 6 k-points) on 16 vCPUs, summing to 5.2 min.", "Together these used 17 vCPU-hours.", "These runs were for 4 cuts of its faces together."]}}